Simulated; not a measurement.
{"formula": "TmTe", "space_group": "Fm-3m", "property": "the electronic and static permittivities, Born charges and optical vibrations at Γ", "method": {"name": "the dielectric response, starting from the crystal as relaxed in PBE0", "program": "Our DFT code for the ground state", "in_general": "Perturbation theory gives the electronic permittivity and, except in most magnets, the Born charges. Where it can't take the ground state's functional, another stands in. Harmonic vibrations give the ions' part. Against measurements, r²SCAN's electronic permittivity was typically 5% off (HSE06's 2%), at worst 31% high or 66% low, and the top frequency 3%. Across 120 crystals, r²SCAN's static permittivity was typically 4% off below 20, and 21% above. Our DFT code gives the electrons' response and force constants. A repeat uses VASP. Our own scripts take slopes where runs give only forces or Berry phases, impose symmetry and sum rules, find the modes, and apply Gonze and Lee's formulas.", "caveats": ["Its ground states have the 4f electrons of Tm in the valence, without multiplets, so a moment is a spin moment alone. The real Tm²⁺ ion also has a larger orbital moment."]}, "values": {"electronic_permittivity": null, "static_permittivity": null, "refractive_index": null, "birefringence": null, "lowest_optical_vibration_at_Γ_in_cm⁻¹": null, "highest_vibration_at_Γ_without_the_longitudinal_shift_in_cm⁻¹": null, "highest_vibration_at_Γ_with_the_longitudinal_shift_in_cm⁻¹": null}, "structure": {"cell": {"a": 6.414}, "sites": [["Tm", "4a", 0, 0, 0], ["Te", "4b", 0.5, 0.5, 0.5]], "relaxed_in": "PBE0", "starting_structure": "a measured one from the Crystallography Open Database"}, "notes_on_the_results": {"notes": ["Permittivity: no result. Its electrons found their state only from a start with a U, so the response's own runs could settle in another."]}}